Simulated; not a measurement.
{"formula": "Sr(OH)I", "space_group": "Pnma", "property": "electronic permittivity and Born charges", "method": {"name": "HSE06 perturbation theory, with the ions held, on the structure from r²SCAN", "program": "dft", "known_error": "In our tests of HSE06 on 19 crystals without moments, the electronic permittivity was typically 2% from the measured one, and at worst 35% too low, but no tested crystal was molecular or hydrogen-bonded."}, "notes": ["Those differ slightly, which adds to the error of any difference between the runs, and can by itself fail a check.", "The indices and the reflectance, at normal incidence, hold well below the gap and above the vibrations, and the polarisability is by Clausius and Mossotti's relation. A single permittivity is a mean over directions, and the single index and the reflectance follow from the mean electronic permittivity. The principal indices are listed lowest first, and the birefringence is their spread.", "Tensors have x along a and y in the plane of a and b, and a Born tensor is that of the atom at its site's listed position, with a row for each direction of the field.", "The structure's stability wasn't tested in HSE06.", "The values leave out spin–orbit coupling.", "The remaining notes are on the crystal's structure and ground state.", "The gap in r²SCAN is typically 20 to 30% too narrow, by our tests.", "With spin–orbit coupling a gap in r²SCAN is usually too narrow, so it needn't be nearer the real one than the gap without."], "caution": "Some of these results are doubtful; see the notes after them.", "structure": {"cell": {"a": 7.754, "b": 4.26, "c": 10.823}, "sites": [["Sr", "4c", 0.1779, 0.25, 0.0792], ["O", "4c", 0.3678, 0.25, 0.4692], ["H", "4c", 0.2834, 0.25, 0.4037], ["I", "4c", 0.4736, 0.25, 0.8203]], "relaxed_in": "r²SCAN", "starting_structure": "a calculated one from the Materials Project"}, "values": {"electronic_permittivity": 3.32, "refractive_index": 1.82, "principal_refractive_indices": [1.791, 1.826, 1.85], "birefringence": 0.06, "reflectance_below_the_gap": 0.085, "electronic_polarisability_Å3_per_formula_unit": 9.31, "electronic_permittivity_tensor": [[3.33, 0, 0], [0, 3.42, 0], [0, 0, 3.21]], "born_charges_e": [{"site": "Sr", "mean": 2.57, "tensor": [[2.59, 0, -0.06], [0, 2.69, 0], [-0.05, 0, 2.43]]}, {"site": "O", "mean": -1.74, "tensor": [[-1.78, 0, 0.21], [0, -1.92, 0], [0.22, 0, -1.52]]}, {"site": "H", "mean": 0.39, "tensor": [[0.41, 0, -0.04], [0, 0.54, 0], [-0.05, 0, 0.23]]}, {"site": "I", "mean": -1.23, "tensor": [[-1.22, 0, -0.12], [0, -1.31, 0], [-0.1, 0, -1.15]]}]}, "ground_state": {"method": "r²SCAN", "program": "dft", "energy_above_hull_meV_per_atom": 0, "magnetic_order": "none"}, "notes_on_the_results": {"notes": ["The field's k-mesh was a little too coarse. So HSE06's response is corrected by two thirds of the change that r²SCAN shows from that mesh to a converged one, since HSE06's electronic permittivity changed by about that share in our tests. Uncorrected, the mean electronic permittivity is 3.28."]}, "run_times": {"this_property": ["HSE06 single point (16 atoms, 8 k-points): 8 s on 16 vCPUs (AMD EPYC).", "HSE06 DFPT permittivity and Born charges with their ground state (16 atoms, 8 k-points): 7.3 min on 16 vCPUs (Intel Xeon).", "r²SCAN DFPT permittivity and Born charges with their ground state (16 atoms, 8 k-points): 2.2 min on 4 vCPUs (Intel Xeon).", "r²SCAN DFPT permittivity and Born charges with their ground state (16 atoms, 36 k-points, further k-points of its own for the field's response): 44 s on 16 vCPUs (AMD EPYC).", "Together these used 2.3 vCPU-hours."]}}